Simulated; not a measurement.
{"formula": "LuPd", "space_group": "Pm-3m", "property": "relaxed structure and ground state", "method": {"name": "r²SCAN", "program": "ABINIT 10.8.3", "in_general": "The crystal is relaxed with density functional theory in ABINIT, a plane-wave PAW code, using r²SCAN, a meta-GGA functional, with spin. DFT starts from a learned potential's guess (PET-MAD or PET-OMat) where that lies near the starting structure, and from the starting structure too where the guess goes far. A few collinear magnetic orders are tried wherever a moment survives, and the relaxation keeps the starting symmetry unless such an order lowers it. All this is at 0 K, for perfectly ordered crystals, without zero-point energy, spin–orbit coupling, a Hubbard U or long-range dispersion forces. ABINIT's PAW files are the JTH set, which was made with PBE."}, "values": {"volume_Å3_per_atom": 20.14, "density_g_per_cm3": 11.6, "formation_energy_eV_per_atom": -0.924, "band_gap_eV": 0.0, "magnetic_order": "none"}, "structure": {"cell": {"a": 3.428}, "sites": [["Lu", "1a", 0, 0, 0], ["Pd", "1b", 0.5, 0.5, 0.5]], "relaxed_in": "r²SCAN", "starting_structure": "a measured one from the Crystallography Open Database", "before_relaxation": {"space_group": "Pm-3m", "cell": {"a": 3.422}, "sites": [["Lu", "1a", 0, 0, 0], ["Pd", "1b", 0.5, 0.5, 0.5]]}}, "measured": ["Measured at an unlisted temperature: a = 3.422 Å (Walter and Wohlleben, Physical Review B 35, 3576, 1987; COD 1523057). The relaxed volume is 0.5% larger."], "notes_on_the_results": {"notes": ["Relaxed LuPd: space group Pm-3m, 2 atoms in the primitive cell, 20.14 Å³ per atom, 11.60 g/cm³", "Neighbours: Lu has 8 Pd at 2.97 Å and 6 Lu at 3.43 Å. Pd has 8 Lu at 2.97 Å and 6 Pd at 3.43 Å.", "Formation energy: −0.924 eV per atom, from hcp Lu (space group P6_3/mmc) and fcc Pd (space group Fm-3m, ferromagnetic in r²SCAN, unlike the real metal; the moments lower it by about 10 meV per atom).", "Magnetism: no moments. No lower state came from starting with parallel spins.", "Band gap (r²SCAN): none, so it is a metal. The density of states at the Fermi level, averaged over about 0.1 eV, is 0.54 per eV per atom."]}, "run_times": {"this_calculation": ["ABINIT, r²SCAN single point, 3 runs (2 atoms, light settings): from 56 s (11×11×11 k-mesh) to 2.0 min (11×11×11 k-mesh, spin-polarised) on 16 vCPUs (AMD EPYC), summing to 4.0 min.", "The learned potential PET-OMat, finite-difference Hessian to precondition DFT's relaxation, 2 runs (2 atoms): 8 to 9 s each on 4 vCPUs (AMD EPYC).", "ABINIT, r²SCAN relaxation, 2 runs (2 atoms, 2 steps): 1.8 min (1,372 k-points) and 2.4 min (2,916 k-points) on 16 vCPUs (AMD EPYC).", "ABINIT, r²SCAN single point with band energies (2 atoms, 1,024 k-points, bands at 118 k-points): 89 s on 16 vCPUs (AMD EPYC).", "Together these used 2.6 vCPU-hours."]}}